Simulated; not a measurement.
{"formula": "RbNp2Cl8", "space_group": "P-1", "property": "electric field gradients and quadrupole couplings", "method": {"name": "r²SCAN+U (U = 1 eV on Np)", "program": "dft", "known_error": "In our tests on 74 crystals, none a known magnet or with a U, 83 quadrupole couplings lay typically 10% from the measured ones, but small ones can be far off, and in four salts with nearly degenerate d orbitals Fe's Mössbauer splittings were mostly 1.6 to 3 times too large."}, "notes": ["The gradients are for atoms at rest. Vzz is the tensor's principal value of largest size. A coupling is the size of eQVzz/h, for the isotope's tabulated quadrupole moment Q (Stone, IAEA, INDC(NDS)-0833, 2021). A site's number counts its element's sites in the structure's order.", "Spin–orbit coupling is left out, which can move the gradients at and beside Np. In our tests it moved some heavy elements' by next to nothing, and Bi's in Bi₂Se₃ by over half.", "The gradients are those of the magnetic state, whose order, uneven filling of the orbitals or slight distortion can give a site a gradient or an asymmetry that the structure's symmetry forbids. Where it makes a site's atoms differ, the largest is given. An NQR line leaves out the hyperfine field of that order, which would split it.", "The remaining notes are on the crystal's structure and ground state.", "The ground state's moments on neptunium are the spins alone, without the orbital moments that spin–orbit coupling brings. The real moments on neptunium, and their order, may be quite different, or they may vanish.", "r²SCAN+U can choose the wrong magnetic order, or give one to a crystal that really has none."], "caution": "Some of these results are doubtful; see the notes after them.", "structure": {"cell": {"a": 5.479, "b": 7.408, "c": 7.906, "alpha": 112.44, "beta": 94.07, "gamma": 96.25}, "sites": [["Rb", "1a", 0, 0, 0], ["Np", "2i", 0.4895, 0.673, 0.3172], ["Cl", "2i", 0.0079, 0.7048, 0.2308], ["Cl", "2i", 0.2244, 0.3871, 0.4124], ["Cl", "2i", 0.3705, 0.9395, 0.6501], ["Cl", "2i", 0.4645, 0.6902, 0.9536]], "relaxed_in": "r²SCAN+U (U = 1 eV on Np)", "starting_structure": "a calculated one from the Open Quantum Materials Database"}, "values": {"sites": {"Rb": {"Vzz_1e21_V_per_m2": -1.83, "asymmetry": 0.25, "isotope": "87Rb", "quadrupole_coupling_size_MHz": 5.92, "highest_NQR_line_MHz": 2.99}, "Np": {"Vzz_1e21_V_per_m2": null}, "Cl1": {"Vzz_1e21_V_per_m2": 9.12, "asymmetry": 0.3, "Vzz_axis": "along a", "isotope": "35Cl", "quadrupole_coupling_size_MHz": 18.0, "highest_NQR_line_MHz": 9.14}, "Cl2": {"Vzz_1e21_V_per_m2": 6.56, "asymmetry": 0.92, "Vzz_axis": "at 37° to its shortest bond (to Np)", "isotope": "35Cl", "quadrupole_coupling_size_MHz": 13.0, "highest_NQR_line_MHz": 7.35}, "Cl3": {"Vzz_1e21_V_per_m2": 5.81, "asymmetry": 0.88, "Vzz_axis": "at 32° to its shortest bond (to Np)", "isotope": "35Cl", "quadrupole_coupling_size_MHz": 11.5, "highest_NQR_line_MHz": 6.44}, "Cl4": {"Vzz_1e21_V_per_m2": 5.54, "asymmetry": 0.88, "Vzz_axis": "at 33° to its shortest bond (to Np)", "isotope": "35Cl", "quadrupole_coupling_size_MHz": 10.9, "highest_NQR_line_MHz": 6.14}}}, "ground_state": {"method": "r²SCAN+U", "program": "dft", "energy_above_hull_meV_per_atom": 25, "magnetic_order": "ferromagnetic", "kind_of_order_is_decided_in_this_method": false}, "notes_on_the_results": {"notes": ["In 10²¹ V/m², Vzz comes out as +9.32 (asymmetry 0.19) at Np. That isn't given as a value, since the f shell may be partly filled, and this calculation can't be relied on for which of its orbitals are filled.", "By Löwdin's projections, Cl1's p orbital along the axis of Vzz holds 1.70 electrons, and the two across it 1.87 each on average; Cl2's p orbital along the axis of Vzz holds 1.71 electrons, and the two across it 1.84 each on average; Cl3's p orbital along the axis of Vzz holds 1.72 electrons, and the two across it 1.84 each on average. These counts move charge from anions to cations, so they compare only between sites with like neighbours, and to about 0.03 electron. In our tests an imbalance of under 0.2 electron followed the gradient poorly.", "At Rb, a coarser mesh of k-points may change the gradient by up to a quarter, or by 0.04 × 10²¹ V/m² where it is small.", "Where the asymmetry is near 1, Vzz's sign and axis say little.", "The remaining notes are on the crystal's structure and ground state.", "The crystal's relaxation began in space group C2/m with 11 atoms in the primitive cell, and didn't keep that symmetry.", "The magnetic order is undecided, since the lowest states are too close to rank with confidence.", "The electrons with a U may settle in several states, and this is the lowest that a search found in this cell. An order of f orbitals can distort a crystal far more here than it really does.", "The ground state's Fermi level lies about 0.2 eV above a gap of about 0.6 eV, with 1 electron between them for every 11 atoms, and about 0.2 eV below a gap of about 1.6 eV, with 1 hole between them for every 11 atoms.", "The crystal comes out as a metal with its U, which suits insulators: a U favours moments, and an order of charges or orbitals that would open a gap can be missed.", "Spin–orbit coupling takes the ground state's density of states at the Fermi level from 0.45 to 0.54 per eV per atom."]}, "run_times": {"this_property": ["r²SCAN+U single point with electric field gradients, 2 runs (22 atoms, spin-polarised): 5.1 min (180 k-points) and 19 min (360 k-points) on 16 vCPUs (Intel Xeon).", "r²SCAN+U single point (22 atoms, 162 k-points, spin-polarised): 5.7 min on 16 vCPUs (Intel Xeon).", "Together these used 8.0 vCPU-hours."]}}